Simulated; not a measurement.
{"formula": "SrBi4Ti4O15", "space_group": "Cmc2_1", "property": "electric field gradients and quadrupole couplings", "method": {"name": "r²SCAN", "program": "dft", "known_error": "In our tests on 74 crystals, 83 quadrupole couplings of various elements lay typically 10% from the measured ones, and within 25% four times in five, though small ones can be far off."}, "notes": ["The gradients are for atoms at rest. Vzz is the tensor's principal value of largest size. A coupling is the size of eQVzz/h, for the isotope's tabulated quadrupole moment Q (Stone, IAEA, INDC(NDS)-0833, 2021, and for Bi arXiv:2503.19488). A site's number counts its element's sites in the structure's order. The gradients are calculated with harder PAW data than usual, which can change the gradients at elements other than Bi by about a tenth.", "Spin–orbit coupling is left out, which can move the gradients at and beside Bi. In our tests it moved some heavy elements' by next to nothing, and Bi's in Bi₂Se₃ by over half.", "The remaining notes are on the crystal's structure and ground state.", "With spin–orbit coupling a gap in r²SCAN is usually too narrow, so it needn't be nearer the real one than the gap without."], "caution": "Some of these results are doubtful; see the notes after them.", "values": {"sites": {"Sr": {"Vzz_1e21_V_per_m2": 2.38, "asymmetry": 0.85, "isotope": "87Sr", "quadrupole_coupling_size_MHz": 17.6, "highest_NQR_line_MHz": 2.75}, "Bi1": {"Vzz_1e21_V_per_m2": -31.2, "asymmetry": 0.17, "Vzz_axis": "at 27° to its shortest bond (to O)", "isotope": "209Bi", "quadrupole_coupling_size_MHz": 319, "highest_NQR_line_MHz": 53.0}, "Bi2": {"Vzz_1e21_V_per_m2": -43.8, "asymmetry": 0.45, "Vzz_axis": "at 18° to its shortest bond (to O)", "isotope": "209Bi", "quadrupole_coupling_size_MHz": 447, "highest_NQR_line_MHz": 73.2}, "Ti1": {"Vzz_1e21_V_per_m2": -1.65, "asymmetry": 0.61, "isotope": "49Ti", "quadrupole_coupling_size_MHz": 9.85, "highest_NQR_line_MHz": 2.03}, "Ti2": {"Vzz_1e21_V_per_m2": 2.72, "asymmetry": 0.96, "isotope": "49Ti", "quadrupole_coupling_size_MHz": 16.2, "highest_NQR_line_MHz": 3.14}, "O1": {"Vzz_1e21_V_per_m2": 2.59, "asymmetry": 0.37, "isotope": "17O", "quadrupole_coupling_size_MHz": 1.6, "highest_NQR_line_MHz": 0.468}, "O2": {"Vzz_1e21_V_per_m2": 1.17, "asymmetry": 0.44, "isotope": "17O", "quadrupole_coupling_size_MHz": 0.723, "highest_NQR_line_MHz": 0.209}, "O3": {"Vzz_1e21_V_per_m2": -2.11, "asymmetry": 0.56, "isotope": "17O", "quadrupole_coupling_size_MHz": 1.3, "highest_NQR_line_MHz": 0.371}, "O4": {"Vzz_1e21_V_per_m2": 3.06, "asymmetry": 0.5, "isotope": "17O", "quadrupole_coupling_size_MHz": 1.9, "highest_NQR_line_MHz": 0.544}, "O5": {"Vzz_1e21_V_per_m2": -2.67, "asymmetry": 0.34, "isotope": "17O", "quadrupole_coupling_size_MHz": 1.65, "highest_NQR_line_MHz": 0.485}, "O6": {"Vzz_1e21_V_per_m2": -3.08, "asymmetry": 0.2, "isotope": "17O", "quadrupole_coupling_size_MHz": 1.9, "highest_NQR_line_MHz": 0.567}, "O7": {"Vzz_1e21_V_per_m2": -2.45, "asymmetry": 0.71, "isotope": "17O", "quadrupole_coupling_size_MHz": 1.52, "highest_NQR_line_MHz": 0.421}, "O8": {"Vzz_1e21_V_per_m2": -3.49, "asymmetry": 0.86, "isotope": "17O", "quadrupole_coupling_size_MHz": 2.16, "highest_NQR_line_MHz": 0.584}}}, "structure": {"cell": {"a": 40.734, "b": 5.464, "c": 5.511}, "sites": [["Sr", "4a", 0, 0.2446, -0.0098], ["Bi", "8b", 0.1019, 0.2465, 0.0404], ["Bi", "8b", 0.2189, 0.2747, 0.0687], ["Ti", "8b", 0.0478, 0.2504, 0.4886], ["Ti", "8b", 0.1509, 0.2495, 0.4901], ["O", "4a", 0, 0.2964, 0.458], ["O", "8b", 0.0428, 0.0215, 0.728], ["O", "8b", 0.0531, 0.4721, 0.1809], ["O", "8b", 0.0955, 0.1912, 0.441], ["O", "8b", 0.1371, 0.4832, 0.7332], ["O", "8b", 0.1473, 0.0363, 0.1839], ["O", "8b", 0.1934, 0.3081, 0.4766], ["O", "8b", 0.2499, 0.013, 0.2857]], "relaxed_in": "r²SCAN", "starting_structure": "a calculated one from the Materials Project"}, "ground_state": {"method": "r²SCAN", "program": "dft", "energy_above_hull_meV_per_atom": 3, "magnetic_order": "none"}, "notes_on_the_results": {"notes": ["By Löwdin's projections, Bi1's p orbital along the axis of Vzz holds 0.58 electrons, and the two across it 0.50 each on average; Bi2's p orbital along the axis of Vzz holds 0.61 electrons, and the two across it 0.50 each on average. These counts move charge from anions to cations, so they compare only between sites with like neighbours, and to about 0.03 electron. In our tests an imbalance of under 0.2 electron followed the gradient poorly.", "Where the asymmetry is near 1, Vzz's sign and axis say little.", "The remaining notes are on the crystal's structure and ground state.", "The ground state's band edges weren't searched for again with spin–orbit coupling, so its gap with that may be too wide.", "Without spin–orbit coupling, a wide gap in r²SCAN of an oxide of Bi is typically within about 10% of the measured edge of absorption."]}, "run_times": {"this_property": ["r²SCAN single point with electric field gradients (48 atoms, 100 k-points, 800 eV cutoff): 2.2 min on 16 vCPUs (Intel Xeon).", "r²SCAN single point (48 atoms, 100 k-points): 57 s on 16 vCPUs (AMD EPYC).", "Together these used 51 vCPU-minutes."]}}